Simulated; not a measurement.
{"formula": "InGa4Sn", "space_group": "P6/mmm", "property": "Mössbauer parameters", "of": {"nucleus": "119Sn"}, "method": {"name": "r²SCAN", "program": "dft", "known_error": "In our tests its isomer shifts missed 27 measured ones by 0.12 mm/s on average, and its splittings were typically a quarter off, and too large for tin(II)."}, "notes": ["The parameters are for atoms at rest. Velocities are for the γ ray of 23.87 keV. The splitting has the sign of eQVzz, for the excited level's tabulated quadrupole moment Q of −132 mb (Stone, IAEA, INDC(NDS)-0833, 2021).", "The isomer shift is against CaSnO₃ or SnO₂, from the density at the nucleus by a straight line that is fitted to the measured shifts of 27 sites. How well it ranks similar crystals hasn't been tested.", "Spin–orbit coupling is left out, which can move the gradients at and beside In and Sn. In our tests it moved some heavy elements' by next to nothing, and Bi's in Bi₂Se₃ by over half.", "The remaining notes are on the crystal's structure and ground state.", "r²SCAN puts grey tin, the reference for Sn, about 0.1 eV per atom too far below white tin, the metal (against the real difference in Mehl et al., arXiv:2010.07168). So a metal's formation energy can be about 0.1 eV too high for each Sn atom, as our fit to measured intermetallics also finds, with a wide scatter. That changes its energy above the hull only where elemental Sn is a competing phase."], "caution": "The crystal's structure or ground state is in some doubt; see the notes after the results.", "values": {"sites": {"Sn": {"isomer_shift_mm_per_s": 3.06, "quadrupole_splitting_mm_per_s": -0.19, "Vzz_1e21_V_per_m2": 2.27, "asymmetry": 0, "Vzz_axis": "along c"}}}, "structure": {"cell": {"a": 4.306, "c": 8.37}, "sites": [["In", "1a", 0, 0, 0], ["Ga", "4h", "1/3", "2/3", 0.2516], ["Sn", "1b", 0, 0, 0.5]], "relaxed_in": "r²SCAN", "starting_structure": "a calculated one from the Alexandria database"}, "ground_state": {"method": "r²SCAN", "program": "dft", "energy_above_hull_meV_per_atom": 136, "magnetic_order": "none"}, "notes_on_the_results": {"notes": ["By Löwdin's projections, Sn's valence shell holds 1.62 s and 1.95 p electrons, of which the p orbital along the axis of Vzz holds 0.62 electrons, and the two across it 0.67 each on average. These counts move charge from anions to cations, so they compare only between sites with like neighbours, and to about 0.03 electron. In our tests an imbalance of under 0.2 electron followed the gradient poorly. In a few test crystals an s electron was worth about +3.6 mm/s of shift, and a p electron −0.4.", "The remaining notes are on the crystal's structure and ground state.", "The crystal's relaxation moved far from the starting structure."]}, "run_times": {"this_property": ["r²SCAN single point with electric field gradients (6 atoms, 3,610 k-points): 10 s on 16 vCPUs (AMD EPYC).", "r²SCAN single point with electric field gradients (6 atoms, 1,800 k-points): 14 s on 4 vCPUs (AMD EPYC).", "r²SCAN single point (6 atoms, 864 k-points): 13 s on 4 vCPUs (AMD EPYC).", "Together these used 4.5 vCPU-minutes."]}}